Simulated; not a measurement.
{"formula": "HfTi7N8", "space_group": "Fm-3m", "property": "vacancy", "of": {"defect": "Hf vacancy", "charge": 0}, "method": {"name": "r²SCAN supercell, relaxed in a fixed cell", "program": "dft", "known_error": "In 25 pure metals the vacancy's energy was 0.3 eV from the measured one on average and up to 1.1 eV off; no alloy or metallic compound was checked, and of magnetic compounds only two oxides, whose O vacancies were 0.3 and 0.9 eV too high."}, "notes": ["It is in a supercell of 96 atoms that repeats every 10.5 Å.", "In the compound the chemical potential of Hf is at most its element's, and wherever it is lower, the vacancy costs less by as much.", "The values leave out spin–orbit coupling."], "structure": {"cell": {"a": 8.554}, "sites": [["Hf", "4a", 0, 0, 0], ["Ti", "4b", 0.5, 0.5, 0.5], ["Ti", "24d", 0, 0.25, 0.25], ["N", "8c", 0.25, 0.25, 0.25], ["N", "24e", 0.254, 0, 0]], "relaxed_in": "r²SCAN", "starting_structure": "an ordered model of a disordered alloy, made by putting other elements into a structure from the Materials Project or the Crystallography Open Database and relaxing it with the learned potential PET-OMat"}, "values": {"formation_energy_with_its_atom_put_in_its_element_eV": 2.57, "the_same_with_no_atom_moved_eV": 3.77, "element_as": "hcp Hf (space group P6_3/mmc)", "change_of_net_moment_muB": 0.0}, "ground_state": {"method": "r²SCAN", "program": "dft", "energy_above_hull_meV_per_atom": 19, "magnetic_order": "none"}, "notes_on_the_results": {"notes": ["Relaxing moves the nearest atoms: 6 N by 0.02 Å outwards on average.", "A learned potential (PET-OMat) gave DFT its first guess, and found no other low minimum by pushing the atoms around this vacancy."]}, "run_times": {"this_property": ["The learned potential PET-OMat, relaxations of a supercell with a vacancy (95 atoms, 1 defect position): 26 s on 16 vCPUs (AMD EPYC).", "r²SCAN relaxation in a fixed cell, 2 runs (3×3×3 k-mesh): 57 s (96 atoms, 5 steps) and 74 s (95 atoms, 4 steps) on 16 vCPUs (AMD EPYC).", "r²SCAN single point, 4 runs (95 atoms): from 38 s (3×3×3 k-mesh) to 3.4 min (180 k-points) on 16 vCPUs (AMD EPYC), summing to 6.5 min.", "r²SCAN single point, 2 runs (16 atoms): 15 s (162 k-points) and 68 s (1,080 k-points) on 4 vCPUs (AMD EPYC).", "Together these used 2.5 vCPU-hours.", "Its runs, timed or not, include those on the perfect crystal, but not any shared ones behind its element's energy."]}}